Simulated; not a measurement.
{"formula": "GdAgS2", "space_group": "P4_12_12", "property": "electric field gradients and quadrupole couplings", "method": {"name": "r²SCAN", "program": "dft", "known_error": "In our tests on 74 crystals, none a known magnet or with a U, 83 quadrupole couplings lay typically 10% from the measured ones, but small ones can be far off, and in four salts with nearly degenerate d orbitals Fe's Mössbauer splittings were mostly 1.6 to 3 times too large."}, "notes": ["The gradients are for atoms at rest. Vzz is the tensor's principal value of largest size. A coupling is the size of eQVzz/h, for the isotope's tabulated quadrupole moment Q (Stone, IAEA, INDC(NDS)-0833, 2021). A site's number counts its element's sites in the structure's order.", "Spin–orbit coupling is left out, which can move the gradients at and beside Gd. In our tests it moved some heavy elements' by next to nothing, and Bi's in Bi₂Se₃ by over half.", "The gradient at Gd is less sure than the known error says: in our tests on three metals, Gd's was 0.4 to 1.6 times the measured one.", "The gradients are those of the magnetic state, whose order, uneven filling of the orbitals or slight distortion can give a site a gradient or an asymmetry that the structure's symmetry forbids. Where it makes a site's atoms differ, the largest is given. An NQR line leaves out the hyperfine field of that order, which would split it.", "The remaining notes are on the crystal's structure and ground state.", "The gap in r²SCAN is typically 20 to 30% too narrow, by our tests.", "r²SCAN can choose the wrong magnetic order, or give one to a crystal that really has none."], "caution": "Some of these results are doubtful; see the notes after them.", "values": {"sites": {"Ag": {"Vzz_1e21_V_per_m2": -12.8, "asymmetry": 0.6}, "Gd": {"Vzz_1e21_V_per_m2": -2.4, "asymmetry": 0.5, "isotope": "155Gd", "quadrupole_coupling_size_MHz": 73.6, "highest_NQR_line_MHz": 38.3}, "S1": {"Vzz_1e21_V_per_m2": 6.02, "asymmetry": 0.09, "Vzz_axis": "towards a neighbouring Ag", "isotope": "33S", "quadrupole_coupling_size_MHz": 10.1, "highest_NQR_line_MHz": 5.06}, "S2": {"Vzz_1e21_V_per_m2": 3.69, "asymmetry": 0.84, "Vzz_axis": "towards a neighbouring Ag", "isotope": "33S", "quadrupole_coupling_size_MHz": 6.19, "highest_NQR_line_MHz": 3.44}}}, "structure": {"cell": {"a": 7.705, "c": 12.563}, "sites": [["Ag", "8b", 0.0188, 0.2615, 0.1891], ["Gd", "8b", 0.0012, 0.2502, 0.6275], ["S", "8b", 0.0227, 0.2275, 0.8489], ["S", "8b", 0.0287, 0.2782, 0.4065]], "relaxed_in": "r²SCAN", "starting_structure": "a measured one from the Crystallography Open Database"}, "ground_state": {"method": "r²SCAN", "program": "dft", "energy_above_hull_meV_per_atom": 0, "magnetic_order": "antiferromagnetic"}, "notes_on_the_results": {"notes": ["By Löwdin's projections, S1's p orbital along the axis of Vzz holds 1.58 electrons, and the two across it 1.64 each on average; S2's p orbital along the axis of Vzz holds 1.61 electrons, and the two across it 1.63 each on average. These counts move charge from anions to cations, so they compare only between sites with like neighbours, and to about 0.03 electron. In our tests an imbalance of under 0.2 electron followed the gradient poorly.", "Where the asymmetry is near 1, Vzz's sign and axis say little.", "The remaining notes are on the crystal's structure and ground state.", "The crystal's relaxation began in space group P2_1 with 32 atoms in the primitive cell, and ended within 0.03 Å of the higher symmetry of space group P4_12_12.", "Only estimates put some other structures of this formula higher, so one may still be lower. They rest on stored DFT results in the DFT code's r²SCAN+rVV10, shifted by a fit to the scale of the DFT code's r²SCAN. Only the shift depends on structures that a learned potential relaxed."]}, "run_times": {"this_property": ["r²SCAN single point with electric field gradients (32 atoms, 60 k-points, spin-polarised): 6.5 min on 16 vCPUs (Intel Xeon).", "r²SCAN single point (32 atoms, 60 k-points, spin-polarised): 8.6 min on 16 vCPUs (Intel Xeon).", "Together these used 4.0 vCPU-hours."]}}